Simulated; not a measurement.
{"formula": "ErAuSn", "space_group": "F-43m", "property": "Raman spectrum", "method": {"name": "harmonic modes at Γ, from force constants, Born charges and Raman tensors by perturbation theory in r²SCAN, with Placzek's formula for a powder's areas at 532 nm and 300 K, off resonance", "program": "Our DFT code, with our own scripts for the modes, their symmetries and their areas", "known_error": "In our tests on 40 insulators, half of 110 measured Raman lines were met within 1.4%, and nine in ten within 7%."}, "notes": ["Strongest means of largest area. Widths aren't calculated, and a narrow line may stand taller.", "Polar modes are given at their transverse frequencies, with only the Raman area that is scattered within about 15 cm⁻¹ of those. Their longitudinal and oblique waves scatter at other frequencies, and are left out of the lines, the total and the shares.", "Our tests of these vibrations against measurement had no crystal with a partly filled 4f shell in the core.", "Stability away from Γ wasn't calculated.", "The remaining notes are on the crystal's structure and ground state.", "Er is calculated as trivalent, with its 4f electrons held in the core, so their moment and levels are left out. Its PAW file is pslibrary's, regenerated with an added f projector that was set by agreement with VASP.", "In an intermetallic compound, boride, carbide or silicide of a transition metal, the gap in r²SCAN can be too wide as well as too narrow.", "With spin–orbit coupling a gap in r²SCAN is usually too narrow, so it needn't be nearer the real one than the gap without.", "The ground state's values with spin–orbit coupling are our DFT code's without it, plus the changes that VASP finds in r²SCAN, since our DFT code can't add it with our PAW files that hold 4f electrons in the core."], "caution": "Some of these results are doubtful; see the notes after them.", "values": {"lines_allowed_by_symmetry": 2, "strongest_line_cm-1": null, "strongest_line_percent_of_area": null, "strongest_line_efficiency_1e-9_per_cm_per_sr": null, "total_efficiency_1e-9_per_cm_per_sr": null, "lines": [{"frequency_cm-1": 131, "symmetry": "T2", "area_percent_of_strongest": null, "kinetic_energy_and_motion": "Er 51%, Au 48%"}, {"frequency_cm-1": 139, "symmetry": "T2", "area_percent_of_strongest": null, "kinetic_energy_and_motion": "Sn 75%"}], "optical_modes_by_where_symmetry_allows_them": {"Raman and infrared": "2T2"}, "mean_electronic_permittivity": 19.33}, "structure": {"cell": {"a": 6.639}, "sites": [["Er", "4a", 0, 0, 0], ["Au", "4c", 0.25, 0.25, 0.25], ["Sn", "4b", 0.5, 0.5, 0.5]], "relaxed_in": "r²SCAN", "starting_structure": "a measured one from the Crystallography Open Database"}, "ground_state": {"method": "r²SCAN", "program": "our DFT code", "energy_above_hull_meV_per_atom": 0, "magnetic_order_without_4f_moments": "none"}, "notes_on_the_results": {"notes": ["In r²SCAN the crystal has almost no gap, so any laser would be in resonance. So the lines' areas are unsettled, and nothing that rests on them counts as a value.", "By the unsettled areas, the line of largest area, at 131 cm⁻¹ and of symmetry T2, has an efficiency of 4087 × 10⁻⁹ per cm and steradian, and 57% of the area of all the transverse lines. Together, they have 7111 × 10⁻⁹ per cm and steradian.", "The line at 139 cm⁻¹ is 74% as strong as the strongest, so the calculation's error could make them change places.", "With a least direct gap of only 1.12 eV in r²SCAN, the Raman strengths are rough, and in our test a gap of 1.2 eV gave ZnO the wrong strongest line. They grow fast as a gap narrows, so any error in the gap shows in them, and a laser of 2.33 eV that is near the real gap, or above it, gives other strengths, by resonance.", "Spin–orbit coupling, which this spectrum leaves out, closes the crystal's calculated gap, and if it closes the real one these values don't hold."]}, "run_times": {"this_property": ["Our DFT code, r²SCAN DFPT Γ-point phonons, permittivity and Born charges with their ground state (3 atoms, 7×7×7 k-mesh, 10×10×10 non-uniform k-mesh for the field's response in a reduced basis): 67 s on 4 vCPUs (AMD EPYC).", "Our DFT code, r²SCAN DFPT Raman tensors and χ⁽²⁾ with their ground state (3 atoms, 5×5×5 k-mesh, 8×8×8 non-uniform k-mesh for the field's response in a reduced basis): 2.1 min on 16 vCPUs (AMD EPYC).", "Together these used 39 vCPU-minutes."]}}